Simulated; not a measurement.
{"series": "O K edges: oxygen vacancies in amorphous In–Ga–Zn oxide (In:Ga:Zn = 4:2:3)", "what_changes": "the site", "about": "These values are gathered from the members' own records, and the series may have further members that aren't given here. A pair of members is compared in the methods that have both. The methods disagree on it if two put it in opposite orders, each by more than any stated margin, and it's otherwise too close to tell if one is within that margin. Signs are counted likewise. A percentage is null where the mean size is within the margin. Agreement between methods doesn't show that they're right.", "quantities": [{"quantity": "the edge of the most changed O within 4 Å at charge +2, in eV", "methods_and_checks": ["Plane-wave PAW DFT in VASP 6.6.1, with the potentials In_d, Ga_d_GW, Zn, O and H, at 450 eV, in a periodic amorphous cell of about 72 metal atoms, made self-consistent at the one k-point (¼, ¼, ¼). Each run begins with a rough one in PBEsol, which in a charged cell gives a BRMIX warning, as it starts from neutral atoms. Every run is a single point at a structure that r²SCAN relaxed in our DFT code, in a cell that a learned potential had quenched. A defect's structure is a minimum from a search about one site. It needn't be the lowest there, nor its charge the stable one. The cell has one defect for about 100 O, and a uniform background cancels any charge. Its O are matched to the perfect film's by the least movement, which also names any vacant site, and a distance from the defect is from the nearest of that site and its H. The O K edge is the absorption of X-rays by one O's 1s electron, in the dipole approximation, as the mean of three polarisations. The cell is made self-consistent, without spin, with a whole 1s electron or half of one taken from that O and from the cell, in the meta-GGA r²SCAN or LAK. With that density held, the empty levels are found at four special k-points. A line's energy is its level, plus the cost in total energy of the whole hole in the same functional, plus one constant for each method, which puts crystalline ZnO's highest peak at 537.6 eV, the median of seven published spectra, which span 1.1 eV. Lines are Gaussians, 1 eV wide at half height, and there are no vibrations or excitations of a second electron. Everything is for 528 to 548 eV. The edge is where the cross-section first reaches 0.25 Mb, the mean energy is weighted by it, and a peak is a maximum that stands out by 3% of the highest. An initial-state shift is the depth of r²SCAN's 1s level with no hole, less the mean in the perfect cell. For that, the levels of the half of the atoms that lie furthest from the defect are aligned with the perfect cell's. The O is the hydroxyl's, or at a vacancy the one within 4 Å whose level the vacancy changes most, up or down. It's compared with the O at the same site of the perfect film. A film's spectrum would be the mean over all its O. The initial-state shifts aren't corrected for the charged defect's periodic images or background. In, Ga and Zn count as bonded to O within 2.65, 2.35 and 2.5 Å, and to H within 2.45, 2.2 and 2.25, and H to O within 1.3. At three sites in r²SCAN with a whole hole, a 3×3×3 mesh in place of the four k-points changed the cross-section by 1% on average, and moved the edge and peaks by at most 0.1 eV, though a faint peak can come or go. No larger cell was tried, and no second code has repeated a spectrum. Six measured peaks of crystalline β-Ga₂O₃, In₂O₃ and Mg(OH)₂ were compared with our nearest ones. On the scale that we had fixed beforehand, from the highest peaks of ZnO and MgO, r²SCAN's with a whole hole were 1.0 eV off on average, or 30% of the peaks' spacing, which misses our bar of 15%. That matched different peaks of MgO, so after seeing the spectra we set the scale here on ZnO alone. On it the miss is 0.5 eV (15%) with a whole hole in either functional, which is no fresh test. Half a hole does as well on the oxides, but gives no separate first peak in the hydroxide. The heights weren't checked, and we found no measured spectrum of a film like these or of a defect."], "members": [{"member": "cell 1, site 120, O 111 (In3)", "note": "Its form relaxes to another structure in HSE06.", "r²SCAN, whole hole": 531.32, "LAK, whole hole": 531.26}, {"member": "cell 1, site 121, O 125 (InGa2Zn)", "r²SCAN, whole hole": 532.65, "r²SCAN, half a hole": 532.59, "LAK, whole hole": 532.52}, {"r²SCAN, whole hole": 532.46, "r²SCAN, half a hole": 532.58, "LAK, whole hole": 532.43}, {"member": "cell 1, site 87, O 74 (In4)", "r²SCAN, whole hole": 531.23, "r²SCAN, half a hole": 530.96, "LAK, whole hole": 531.16}, {"member": "cell 2, site 107, O 103 (InGa2Zn)", "note": "Its form leaves a lasting rearrangement of the film.", "r²SCAN, whole hole": 532.95, "r²SCAN, half a hole": 533.01, "LAK, whole hole": 532.82}, {"note": "Its form leaves a lasting rearrangement of the film.", "r²SCAN, whole hole": 531.89, "r²SCAN, half a hole": 531.64, "LAK, whole hole": 531.8}, {"member": "cell 2, site 73, O 92 (GaZn3)", "r²SCAN, whole hole": 532.26, "r²SCAN, half a hole": 532.23, "LAK, whole hole": 532.14}, {"r²SCAN, whole hole": 531.42, "r²SCAN, half a hole": 531.15}, {"member": "cell 3, site 123, O 82 (InGaZn)", "r²SCAN, whole hole": 531.91, "LAK, whole hole": 531.9}, {"r²SCAN, whole hole": 530.77, "r²SCAN, half a hole": 530.79, "LAK, whole hole": 530.56}, {"r²SCAN, whole hole": 531.17, "r²SCAN, half a hole": 531.04}, {"member": "cell 4, site 127, O 143 (Ga3)", "r²SCAN, whole hole": 533.19, "r²SCAN, half a hole": 533.24, "LAK, whole hole": 533.14}, {"member": "cell 4, site 132, O 104 (InZn3)", "r²SCAN, whole hole": 531.63, "LAK, whole hole": 531.53}, {"note": "Its form relaxes to another structure in HSE06.", "r²SCAN, whole hole": 531.8, "r²SCAN, half a hole": 531.71, "LAK, whole hole": 531.7}, {"member": "cell 4, site 80, O 72 (In2Zn2)", "note": "Its form lies over another that a wider search found at its site.", "r²SCAN, whole hole": 531.28, "r²SCAN, half a hole": 531.12}, {"r²SCAN, whole hole": 532.31, "r²SCAN, half a hole": 532.28, "LAK, whole hole": 532.17}, {"member": "cell 5, site 72, O 72 (In3)", "r²SCAN, whole hole": 531.22}, {"member": "cell 5, site 96, O 154 (In2GaZn)", "r²SCAN, half a hole": 531.51, "LAK, whole hole": 531.59}, {"member": "cell 6, site 136, O 91 (InZn2)", "r²SCAN, whole hole": 531.02, "r²SCAN, half a hole": 530.97, "LAK, whole hole": 530.91}, {"note": "Its form leaves a lasting rearrangement of the film.", "r²SCAN, whole hole": 532.72, "r²SCAN, half a hole": 532.6, "LAK, whole hole": 532.62}, {"member": "cell 6, site 86, O 76 (In2GaZn)", "note": "Its form lies over another that a wider search found at its site. Its form relaxes to another structure in HSE06.", "r²SCAN, whole hole": 532.2, "r²SCAN, half a hole": 532.01, "LAK, whole hole": 532.13}, {"member": "cell 6, site 86, from a later search, O 76 (In2GaZn)", "r²SCAN, whole hole": 532.04, "LAK, whole hole": 531.93}, {"note": "Its form leaves a lasting rearrangement of the film.", "r²SCAN, half a hole": 530.54, "LAK, whole hole": 530.42}]}, {"quantity": "the mean energy of the most changed O within 4 Å at charge +2, in eV", "methods_and_checks": ["Plane-wave PAW DFT in VASP 6.6.1, with the potentials In_d, Ga_d_GW, Zn, O and H, at 450 eV, in a periodic amorphous cell of about 72 metal atoms, made self-consistent at the one k-point (¼, ¼, ¼). Each run begins with a rough one in PBEsol, which in a charged cell gives a BRMIX warning, as it starts from neutral atoms. Every run is a single point at a structure that r²SCAN relaxed in our DFT code, in a cell that a learned potential had quenched. A defect's structure is a minimum from a search about one site. It needn't be the lowest there, nor its charge the stable one. The cell has one defect for about 100 O, and a uniform background cancels any charge. Its O are matched to the perfect film's by the least movement, which also names any vacant site, and a distance from the defect is from the nearest of that site and its H. The O K edge is the absorption of X-rays by one O's 1s electron, in the dipole approximation, as the mean of three polarisations. The cell is made self-consistent, without spin, with a whole 1s electron or half of one taken from that O and from the cell, in the meta-GGA r²SCAN or LAK. With that density held, the empty levels are found at four special k-points. A line's energy is its level, plus the cost in total energy of the whole hole in the same functional, plus one constant for each method, which puts crystalline ZnO's highest peak at 537.6 eV, the median of seven published spectra, which span 1.1 eV. Lines are Gaussians, 1 eV wide at half height, and there are no vibrations or excitations of a second electron. Everything is for 528 to 548 eV. The edge is where the cross-section first reaches 0.25 Mb, the mean energy is weighted by it, and a peak is a maximum that stands out by 3% of the highest. An initial-state shift is the depth of r²SCAN's 1s level with no hole, less the mean in the perfect cell. For that, the levels of the half of the atoms that lie furthest from the defect are aligned with the perfect cell's. The O is the hydroxyl's, or at a vacancy the one within 4 Å whose level the vacancy changes most, up or down. It's compared with the O at the same site of the perfect film. A film's spectrum would be the mean over all its O. The initial-state shifts aren't corrected for the charged defect's periodic images or background. In, Ga and Zn count as bonded to O within 2.65, 2.35 and 2.5 Å, and to H within 2.45, 2.2 and 2.25, and H to O within 1.3. At three sites in r²SCAN with a whole hole, a 3×3×3 mesh in place of the four k-points changed the cross-section by 1% on average, and moved the edge and peaks by at most 0.1 eV, though a faint peak can come or go. No larger cell was tried, and no second code has repeated a spectrum. Six measured peaks of crystalline β-Ga₂O₃, In₂O₃ and Mg(OH)₂ were compared with our nearest ones. On the scale that we had fixed beforehand, from the highest peaks of ZnO and MgO, r²SCAN's with a whole hole were 1.0 eV off on average, or 30% of the peaks' spacing, which misses our bar of 15%. That matched different peaks of MgO, so after seeing the spectra we set the scale here on ZnO alone. On it the miss is 0.5 eV (15%) with a whole hole in either functional, which is no fresh test. Half a hole does as well on the oxides, but gives no separate first peak in the hydroxide. The heights weren't checked, and we found no measured spectrum of a film like these or of a defect."], "members": [{"member": "cell 1, site 120, O 111 (In3)", "note": "Its form relaxes to another structure in HSE06.", "r²SCAN, whole hole": 537.95, "r²SCAN, half a hole": 537.99, "LAK, whole hole": 537.92}, {"member": "cell 1, site 121, O 125 (InGa2Zn)", "r²SCAN, whole hole": 538.38, "r²SCAN, half a hole": 538.63, "LAK, whole hole": 538.31}, {"r²SCAN, whole hole": 539.0, "r²SCAN, half a hole": 539.38, "LAK, whole hole": 538.98}, {"member": "cell 1, site 87, O 74 (In4)", "r²SCAN, whole hole": 537.91, "r²SCAN, half a hole": 537.87, "LAK, whole hole": 537.91}, {"member": "cell 2, site 107, O 103 (InGa2Zn)", "note": "Its form leaves a lasting rearrangement of the film.", "r²SCAN, whole hole": 538.79, "r²SCAN, half a hole": 539.15, "LAK, whole hole": 538.75}, {"note": "Its form leaves a lasting rearrangement of the film.", "r²SCAN, whole hole": 538.62, "r²SCAN, half a hole": 538.86, "LAK, whole hole": 538.6}, {"member": "cell 2, site 73, O 92 (GaZn3)", "r²SCAN, whole hole": 538.43, "r²SCAN, half a hole": 538.73, "LAK, whole hole": 538.36}, {"r²SCAN, whole hole": 538.11, "r²SCAN, half a hole": 538.21}, {"member": "cell 3, site 123, O 82 (InGaZn)", "r²SCAN, whole hole": 538.53, "r²SCAN, half a hole": 538.75, "LAK, whole hole": 538.48}, {"r²SCAN, half a hole": 538.19, "LAK, whole hole": 538.12}, {"r²SCAN, whole hole": 538.19, "r²SCAN, half a hole": 538.24, "LAK, whole hole": 538.14}, {"member": "cell 4, site 127, O 143 (Ga3)", "r²SCAN, whole hole": 538.86, "r²SCAN, half a hole": 539.36, "LAK, whole hole": 538.82}, {"member": "cell 4, site 132, O 104 (InZn3)", "r²SCAN, whole hole": 538.4, "r²SCAN, half a hole": 538.63, "LAK, whole hole": 538.35}, {"note": "Its form relaxes to another structure in HSE06.", "r²SCAN, whole hole": 538.32, "r²SCAN, half a hole": 538.61, "LAK, whole hole": 538.27}, {"member": "cell 4, site 80, O 72 (In2Zn2)", "note": "Its form lies over another that a wider search found at its site.", "r²SCAN, whole hole": 538.24, "r²SCAN, half a hole": 538.35, "LAK, whole hole": 538.17}, {"r²SCAN, whole hole": 538.64, "r²SCAN, half a hole": 538.92, "LAK, whole hole": 538.56}, {"member": "cell 5, site 72, O 72 (In3)", "r²SCAN, whole hole": 538.15, "r²SCAN, half a hole": 538.27, "LAK, whole hole": 538.12}, {"member": "cell 5, site 96, O 154 (In2GaZn)", "r²SCAN, whole hole": 538.62, "r²SCAN, half a hole": 538.77, "LAK, whole hole": 538.58}, {"member": "cell 6, site 136, O 91 (InZn2)", "r²SCAN, whole hole": 538.34, "r²SCAN, half a hole": 538.55, "LAK, whole hole": 538.26}, {"note": "Its form leaves a lasting rearrangement of the film.", "r²SCAN, whole hole": 538.45, "r²SCAN, half a hole": 538.77, "LAK, whole hole": 538.43}, {"member": "cell 6, site 86, O 76 (In2GaZn)", "note": "Its form lies over another that a wider search found at its site. Its form relaxes to another structure in HSE06.", "r²SCAN, whole hole": 538.55, "r²SCAN, half a hole": 538.86, "LAK, whole hole": 538.52}, {"member": "cell 6, site 86, from a later search, O 76 (In2GaZn)", "r²SCAN, whole hole": 538.44, "r²SCAN, half a hole": 538.69, "LAK, whole hole": 538.39}, {"note": "Its form leaves a lasting rearrangement of the film.", "r²SCAN, whole hole": 538.59, "r²SCAN, half a hole": 538.71, "LAK, whole hole": 538.58}]}, {"quantity": "the change from the perfect film in the edge of the most changed O within 4 Å at charge +2, in eV", "methods_and_checks": ["Plane-wave PAW DFT in VASP 6.6.1, with the potentials In_d, Ga_d_GW, Zn, O and H, at 450 eV, in a periodic amorphous cell of about 72 metal atoms, made self-consistent at the one k-point (¼, ¼, ¼). Each run begins with a rough one in PBEsol, which in a charged cell gives a BRMIX warning, as it starts from neutral atoms. Every run is a single point at a structure that r²SCAN relaxed in our DFT code, in a cell that a learned potential had quenched. A defect's structure is a minimum from a search about one site. It needn't be the lowest there, nor its charge the stable one. The cell has one defect for about 100 O, and a uniform background cancels any charge. Its O are matched to the perfect film's by the least movement, which also names any vacant site, and a distance from the defect is from the nearest of that site and its H. The O K edge is the absorption of X-rays by one O's 1s electron, in the dipole approximation, as the mean of three polarisations. The cell is made self-consistent, without spin, with a whole 1s electron or half of one taken from that O and from the cell, in the meta-GGA r²SCAN or LAK. With that density held, the empty levels are found at four special k-points. A line's energy is its level, plus the cost in total energy of the whole hole in the same functional, plus one constant for each method, which puts crystalline ZnO's highest peak at 537.6 eV, the median of seven published spectra, which span 1.1 eV. Lines are Gaussians, 1 eV wide at half height, and there are no vibrations or excitations of a second electron. Everything is for 528 to 548 eV. The edge is where the cross-section first reaches 0.25 Mb, the mean energy is weighted by it, and a peak is a maximum that stands out by 3% of the highest. An initial-state shift is the depth of r²SCAN's 1s level with no hole, less the mean in the perfect cell. For that, the levels of the half of the atoms that lie furthest from the defect are aligned with the perfect cell's. The O is the hydroxyl's, or at a vacancy the one within 4 Å whose level the vacancy changes most, up or down. It's compared with the O at the same site of the perfect film. A film's spectrum would be the mean over all its O. The initial-state shifts aren't corrected for the charged defect's periodic images or background. In, Ga and Zn count as bonded to O within 2.65, 2.35 and 2.5 Å, and to H within 2.45, 2.2 and 2.25, and H to O within 1.3. At three sites in r²SCAN with a whole hole, a 3×3×3 mesh in place of the four k-points changed the cross-section by 1% on average, and moved the edge and peaks by at most 0.1 eV, though a faint peak can come or go. No larger cell was tried, and no second code has repeated a spectrum. Six measured peaks of crystalline β-Ga₂O₃, In₂O₃ and Mg(OH)₂ were compared with our nearest ones. On the scale that we had fixed beforehand, from the highest peaks of ZnO and MgO, r²SCAN's with a whole hole were 1.0 eV off on average, or 30% of the peaks' spacing, which misses our bar of 15%. That matched different peaks of MgO, so after seeing the spectra we set the scale here on ZnO alone. On it the miss is 0.5 eV (15%) with a whole hole in either functional, which is no fresh test. Half a hole does as well on the oxides, but gives no separate first peak in the hydroxide. The heights weren't checked, and we found no measured spectrum of a film like these or of a defect."], "members": [{"member": "cell 1, site 120, O 111 (In3)", "note": "Its form relaxes to another structure in HSE06.", "r²SCAN, whole hole": -0.15, "r²SCAN, half a hole": -0.17, "LAK, whole hole": -0.22}, {"member": "cell 1, site 121, O 125 (InGa2Zn)", "r²SCAN, whole hole": 0.12, "r²SCAN, half a hole": 0.17, "LAK, whole hole": 0.02}, {"r²SCAN, whole hole": 0.13, "r²SCAN, half a hole": 0.25, "LAK, whole hole": 0.09}, {"member": "cell 1, site 87, O 74 (In4)", "r²SCAN, whole hole": -0.24, "r²SCAN, half a hole": -0.31, "LAK, whole hole": -0.27}, {"member": "cell 2, site 107, O 103 (InGa2Zn)", "note": "Its form leaves a lasting rearrangement of the film.", "r²SCAN, whole hole": 0.16, "r²SCAN, half a hole": 0.1, "LAK, whole hole": 0.06}, {"note": "Its form leaves a lasting rearrangement of the film.", "r²SCAN, whole hole": -0.69, "r²SCAN, half a hole": -0.92, "LAK, whole hole": -0.8}, {"member": "cell 2, site 73, O 92 (GaZn3)", "r²SCAN, whole hole": -0.24, "r²SCAN, half a hole": -0.26, "LAK, whole hole": -0.29}, {"r²SCAN, whole hole": 0.05, "r²SCAN, half a hole": -0.11, "LAK, whole hole": 0.02}, {"member": "cell 3, site 123, O 82 (InGaZn)", "r²SCAN, whole hole": 0.44, "r²SCAN, half a hole": 0.44, "LAK, whole hole": 0.47}, {"r²SCAN, whole hole": -0.89, "r²SCAN, half a hole": -0.77, "LAK, whole hole": -1.04}, {"r²SCAN, whole hole": 0.07, "r²SCAN, half a hole": 0.09, "LAK, whole hole": 0.04}, {"member": "cell 4, site 127, O 143 (Ga3)", "r²SCAN, whole hole": 0.34, "r²SCAN, half a hole": 0.37, "LAK, whole hole": 0.29}, {"member": "cell 4, site 132, O 104 (InZn3)", "r²SCAN, whole hole": 0.19, "r²SCAN, half a hole": 0.12, "LAK, whole hole": 0.12}, {"note": "Its form relaxes to another structure in HSE06.", "r²SCAN, half a hole": 0.66, "LAK, whole hole": 0.74}, {"member": "cell 4, site 80, O 72 (In2Zn2)", "note": "Its form lies over another that a wider search found at its site.", "r²SCAN, whole hole": -0.43, "r²SCAN, half a hole": -0.4, "LAK, whole hole": -0.24}, {"r²SCAN, whole hole": 0.97, "r²SCAN, half a hole": 0.92, "LAK, whole hole": 0.9}, {"member": "cell 5, site 72, O 72 (In3)", "r²SCAN, whole hole": 0.01, "r²SCAN, half a hole": 0.09, "LAK, whole hole": -0.03}, {"member": "cell 5, site 96, O 154 (In2GaZn)", "r²SCAN, whole hole": 0.09, "r²SCAN, half a hole": 0.04, "LAK, whole hole": 0.05}, {"member": "cell 6, site 136, O 91 (InZn2)", "r²SCAN, whole hole": -1.61, "r²SCAN, half a hole": -1.65, "LAK, whole hole": -1.66}, {"note": "Its form leaves a lasting rearrangement of the film.", "r²SCAN, whole hole": 0.98, "r²SCAN, half a hole": 0.9, "LAK, whole hole": 0.95}, {"member": "cell 6, site 86, O 76 (In2GaZn)", "note": "Its form lies over another that a wider search found at its site. Its form relaxes to another structure in HSE06.", "r²SCAN, whole hole": 0.41, "r²SCAN, half a hole": 0.35, "LAK, whole hole": 0.38}, {"member": "cell 6, site 86, from a later search, O 76 (In2GaZn)", "r²SCAN, whole hole": 0.25, "r²SCAN, half a hole": 0.2, "LAK, whole hole": 0.18}, {"note": "Its form leaves a lasting rearrangement of the film.", "r²SCAN, whole hole": -1.2, "r²SCAN, half a hole": -1.12, "LAK, whole hole": -1.42}]}, {"quantity": "the change from the perfect film in the mean energy of the most changed O within 4 Å at charge +2, in eV", "methods_and_checks": ["Plane-wave PAW DFT in VASP 6.6.1, with the potentials In_d, Ga_d_GW, Zn, O and H, at 450 eV, in a periodic amorphous cell of about 72 metal atoms, made self-consistent at the one k-point (¼, ¼, ¼). Each run begins with a rough one in PBEsol, which in a charged cell gives a BRMIX warning, as it starts from neutral atoms. Every run is a single point at a structure that r²SCAN relaxed in our DFT code, in a cell that a learned potential had quenched. A defect's structure is a minimum from a search about one site. It needn't be the lowest there, nor its charge the stable one. The cell has one defect for about 100 O, and a uniform background cancels any charge. Its O are matched to the perfect film's by the least movement, which also names any vacant site, and a distance from the defect is from the nearest of that site and its H. The O K edge is the absorption of X-rays by one O's 1s electron, in the dipole approximation, as the mean of three polarisations. The cell is made self-consistent, without spin, with a whole 1s electron or half of one taken from that O and from the cell, in the meta-GGA r²SCAN or LAK. With that density held, the empty levels are found at four special k-points. A line's energy is its level, plus the cost in total energy of the whole hole in the same functional, plus one constant for each method, which puts crystalline ZnO's highest peak at 537.6 eV, the median of seven published spectra, which span 1.1 eV. Lines are Gaussians, 1 eV wide at half height, and there are no vibrations or excitations of a second electron. Everything is for 528 to 548 eV. The edge is where the cross-section first reaches 0.25 Mb, the mean energy is weighted by it, and a peak is a maximum that stands out by 3% of the highest. An initial-state shift is the depth of r²SCAN's 1s level with no hole, less the mean in the perfect cell. For that, the levels of the half of the atoms that lie furthest from the defect are aligned with the perfect cell's. The O is the hydroxyl's, or at a vacancy the one within 4 Å whose level the vacancy changes most, up or down. It's compared with the O at the same site of the perfect film. A film's spectrum would be the mean over all its O. The initial-state shifts aren't corrected for the charged defect's periodic images or background. In, Ga and Zn count as bonded to O within 2.65, 2.35 and 2.5 Å, and to H within 2.45, 2.2 and 2.25, and H to O within 1.3. At three sites in r²SCAN with a whole hole, a 3×3×3 mesh in place of the four k-points changed the cross-section by 1% on average, and moved the edge and peaks by at most 0.1 eV, though a faint peak can come or go. No larger cell was tried, and no second code has repeated a spectrum. Six measured peaks of crystalline β-Ga₂O₃, In₂O₃ and Mg(OH)₂ were compared with our nearest ones. On the scale that we had fixed beforehand, from the highest peaks of ZnO and MgO, r²SCAN's with a whole hole were 1.0 eV off on average, or 30% of the peaks' spacing, which misses our bar of 15%. That matched different peaks of MgO, so after seeing the spectra we set the scale here on ZnO alone. On it the miss is 0.5 eV (15%) with a whole hole in either functional, which is no fresh test. Half a hole does as well on the oxides, but gives no separate first peak in the hydroxide. The heights weren't checked, and we found no measured spectrum of a film like these or of a defect."], "members": [{"member": "cell 1, site 120, O 111 (In3)", "note": "Its form relaxes to another structure in HSE06.", "r²SCAN, whole hole": -0.1, "r²SCAN, half a hole": -0.19, "LAK, whole hole": -0.12}, {"member": "cell 1, site 121, O 125 (InGa2Zn)", "r²SCAN, whole hole": -0.03, "r²SCAN, half a hole": -0.06, "LAK, whole hole": -0.09}, {"r²SCAN, whole hole": 0.39, "r²SCAN, half a hole": 0.43, "LAK, whole hole": 0.37}, {"member": "cell 1, site 87, O 74 (In4)", "r²SCAN, whole hole": -0.38, "r²SCAN, half a hole": -0.53, "LAK, whole hole": -0.38}, {"member": "cell 2, site 107, O 103 (InGa2Zn)", "note": "Its form leaves a lasting rearrangement of the film.", "r²SCAN, whole hole": -0.07, "r²SCAN, half a hole": -0.08, "LAK, whole hole": -0.11}, {"note": "Its form leaves a lasting rearrangement of the film.", "r²SCAN, whole hole": -0.08, "r²SCAN, half a hole": -0.26, "LAK, whole hole": -0.09}, {"member": "cell 2, site 73, O 92 (GaZn3)", "r²SCAN, whole hole": -0.14, "r²SCAN, half a hole": -0.22, "LAK, whole hole": -0.16}, {"r²SCAN, whole hole": -0.16, "r²SCAN, half a hole": -0.24, "LAK, whole hole": -0.21}, {"member": "cell 3, site 123, O 82 (InGaZn)", "r²SCAN, whole hole": -0.23, "r²SCAN, half a hole": -0.23, "LAK, whole hole": -0.24}, {"r²SCAN, whole hole": -0.19, "r²SCAN, half a hole": -0.27, "LAK, whole hole": -0.21}, {"r²SCAN, whole hole": 0.1, "r²SCAN, half a hole": -0.03, "LAK, whole hole": 0.06}, {"r²SCAN, whole hole": -0.04, "r²SCAN, half a hole": -0.01, "LAK, whole hole": -0.04}, {"member": "cell 4, site 127, O 143 (Ga3)", "r²SCAN, whole hole": -0.09, "r²SCAN, half a hole": -0.09, "LAK, whole hole": -0.11}, {"member": "cell 4, site 132, O 104 (InZn3)", "r²SCAN, whole hole": 0.01, "r²SCAN, half a hole": -0.01, "LAK, whole hole": 0.0}, {"note": "Its form relaxes to another structure in HSE06.", "r²SCAN, whole hole": 0.07, "r²SCAN, half a hole": 0.22, "LAK, whole hole": 0.06}, {"member": "cell 4, site 80, O 72 (In2Zn2)", "note": "Its form lies over another that a wider search found at its site.", "r²SCAN, whole hole": -0.5, "r²SCAN, half a hole": -0.6, "LAK, whole hole": -0.54}, {"r²SCAN, whole hole": -0.35, "r²SCAN, half a hole": -0.33, "LAK, whole hole": -0.42}, {"member": "cell 5, site 72, O 72 (In3)", "r²SCAN, whole hole": -0.05, "r²SCAN, half a hole": -0.06, "LAK, whole hole": -0.07}, {"member": "cell 5, site 96, O 154 (In2GaZn)", "r²SCAN, whole hole": 0.14, "r²SCAN, half a hole": 0.1, "LAK, whole hole": 0.13}, {"member": "cell 6, site 136, O 91 (InZn2)", "r²SCAN, whole hole": 0.0, "r²SCAN, half a hole": -0.2, "LAK, whole hole": -0.04}, {"note": "Its form leaves a lasting rearrangement of the film.", "r²SCAN, whole hole": 0.13, "r²SCAN, half a hole": 0.21, "LAK, whole hole": 0.18}, {"member": "cell 6, site 86, O 76 (In2GaZn)", "note": "Its form lies over another that a wider search found at its site. Its form relaxes to another structure in HSE06.", "r²SCAN, whole hole": 0.12, "r²SCAN, half a hole": 0.15, "LAK, whole hole": 0.1}, {"member": "cell 6, site 86, from a later search, O 76 (In2GaZn)", "r²SCAN, whole hole": 0.01, "r²SCAN, half a hole": -0.02, "LAK, whole hole": -0.03}, {"note": "Its form leaves a lasting rearrangement of the film.", "r²SCAN, whole hole": -0.21, "r²SCAN, half a hole": -0.32, "LAK, whole hole": -0.22}], "agreement": {"margin": 0.1, "all methods": {"on_each_member's_sign": {"agree": 10, "disagree": 0, "too_close_to_tell": 14}, "on_each_pair's_order": {"agree": 168, "disagree": 0, "too_close_to_tell": 108}}, "r²SCAN, half a hole against r²SCAN, whole hole": {"on_each_member's_sign": {"agree": 11, "disagree": 0, "too_close_to_tell": 13}, "on_each_pair's_order": {"agree": 174, "disagree": 0, "too_close_to_tell": 102}, "mean_difference": -0.0413, "mean_absolute_difference_as_percent_of_the_mean_size": 47.1, "mean_absolute_difference_in_changes_between_members_as_percent_of_their_mean_size": 44.4}, "LAK, whole hole against r²SCAN, whole hole": {"on_each_member's_sign": {"agree": 11, "disagree": 0, "too_close_to_tell": 13}, "on_each_pair's_order": {"agree": 186, "disagree": 0, "too_close_to_tell": 90}, "mean_difference": -0.0221, "mean_absolute_difference_as_percent_of_the_mean_size": 17.5, "mean_absolute_difference_in_changes_between_members_as_percent_of_their_mean_size": 11.9}}}, {"quantity": "the edge of the most changed O within 4 Å at charge 0, in eV", "methods_and_checks": ["Plane-wave PAW DFT in VASP 6.6.1, with the potentials In_d, Ga_d_GW, Zn, O and H, at 450 eV, in a periodic amorphous cell of about 72 metal atoms, made self-consistent at the one k-point (¼, ¼, ¼). Each run begins with a rough one in PBEsol, which in a charged cell gives a BRMIX warning, as it starts from neutral atoms. Every run is a single point at a structure that r²SCAN relaxed in our DFT code, in a cell that a learned potential had quenched. A defect's structure is a minimum from a search about one site. It needn't be the lowest there, nor its charge the stable one. The cell has one defect for about 100 O, and a uniform background cancels any charge. Its O are matched to the perfect film's by the least movement, which also names any vacant site, and a distance from the defect is from the nearest of that site and its H. The O K edge is the absorption of X-rays by one O's 1s electron, in the dipole approximation, as the mean of three polarisations. The cell is made self-consistent, without spin, with a whole 1s electron or half of one taken from that O and from the cell, in the meta-GGA r²SCAN or LAK. With that density held, the empty levels are found at four special k-points. A line's energy is its level, plus the cost in total energy of the whole hole in the same functional, plus one constant for each method, which puts crystalline ZnO's highest peak at 537.6 eV, the median of seven published spectra, which span 1.1 eV. Lines are Gaussians, 1 eV wide at half height, and there are no vibrations or excitations of a second electron. Everything is for 528 to 548 eV. The edge is where the cross-section first reaches 0.25 Mb, the mean energy is weighted by it, and a peak is a maximum that stands out by 3% of the highest. An initial-state shift is the depth of r²SCAN's 1s level with no hole, less the mean in the perfect cell. For that, the levels of the half of the atoms that lie furthest from the defect are aligned with the perfect cell's. The O is the hydroxyl's, or at a vacancy the one within 4 Å whose level the vacancy changes most, up or down. It's compared with the O at the same site of the perfect film. A film's spectrum would be the mean over all its O. In, Ga and Zn count as bonded to O within 2.65, 2.35 and 2.5 Å, and to H within 2.45, 2.2 and 2.25, and H to O within 1.3. At three sites in r²SCAN with a whole hole, a 3×3×3 mesh in place of the four k-points changed the cross-section by 1% on average, and moved the edge and peaks by at most 0.1 eV, though a faint peak can come or go. No larger cell was tried, and no second code has repeated a spectrum. Six measured peaks of crystalline β-Ga₂O₃, In₂O₃ and Mg(OH)₂ were compared with our nearest ones. On the scale that we had fixed beforehand, from the highest peaks of ZnO and MgO, r²SCAN's with a whole hole were 1.0 eV off on average, or 30% of the peaks' spacing, which misses our bar of 15%. That matched different peaks of MgO, so after seeing the spectra we set the scale here on ZnO alone. On it the miss is 0.5 eV (15%) with a whole hole in either functional, which is no fresh test. Half a hole does as well on the oxides, but gives no separate first peak in the hydroxide. The heights weren't checked, and we found no measured spectrum of a film like these or of a defect."], "members": [{"LAK, whole hole": 531.14}, {"note": "Its form is shallow in r²SCAN, and may ionise in a larger cell.", "r²SCAN, whole hole": 531.51, "r²SCAN, half a hole": 531.27, "LAK, whole hole": 531.5}, {"member": "cell 1, site 167, O 88 (In3Ga)", "r²SCAN, whole hole": 531.63, "r²SCAN, half a hole": 531.44, "LAK, whole hole": 531.59}, {"member": "cell 1, site 87, O 154 (InGaZn)", "r²SCAN, whole hole": 531.92, "r²SCAN, half a hole": 531.92, "LAK, whole hole": 531.93}, {"r²SCAN, whole hole": 531.23, "r²SCAN, half a hole": 530.94, "LAK, whole hole": 531.17}, {"member": "cell 2, site 78, O 145 (In2Zn)", "r²SCAN, whole hole": 530.86, "r²SCAN, half a hole": 530.58, "LAK, whole hole": 530.77}, {"member": "cell 3, site 123, O 118 (In2Zn2)", "note": "Its form is shallow in r²SCAN, and may ionise in a larger cell. Its form leaves a lasting rearrangement of the film.", "r²SCAN, whole hole": 530.99, "r²SCAN, half a hole": 530.58, "LAK, whole hole": 530.93}, {"note": "Its form is shallow in r²SCAN, and may ionise in a larger cell.", "r²SCAN, whole hole": 531.78, "r²SCAN, half a hole": 531.61, "LAK, whole hole": 531.75}, {"member": "cell 4, site 132, O 92 (In3Zn)", "note": "Its form is shallow in r²SCAN, and may ionise in a larger cell.", "r²SCAN, half a hole": 531.05}, {"member": "cell 4, site 166, O 74 (InZn3)", "note": "Its form is shallow in r²SCAN, and may ionise in a larger cell.", "r²SCAN, half a hole": 530.79}, {"member": "cell 5, site 72, O 83 (In4)"}, {"member": "cell 6, site 136, O 79 (In2GaZn)", "r²SCAN, whole hole": 531.58, "r²SCAN, half a hole": 531.39, "LAK, whole hole": 531.53}]}, {"quantity": "the mean energy of the most changed O within 4 Å at charge 0, in eV", "methods_and_checks": ["Plane-wave PAW DFT in VASP 6.6.1, with the potentials In_d, Ga_d_GW, Zn, O and H, at 450 eV, in a periodic amorphous cell of about 72 metal atoms, made self-consistent at the one k-point (¼, ¼, ¼). Each run begins with a rough one in PBEsol, which in a charged cell gives a BRMIX warning, as it starts from neutral atoms. Every run is a single point at a structure that r²SCAN relaxed in our DFT code, in a cell that a learned potential had quenched. A defect's structure is a minimum from a search about one site. It needn't be the lowest there, nor its charge the stable one. The cell has one defect for about 100 O, and a uniform background cancels any charge. Its O are matched to the perfect film's by the least movement, which also names any vacant site, and a distance from the defect is from the nearest of that site and its H. The O K edge is the absorption of X-rays by one O's 1s electron, in the dipole approximation, as the mean of three polarisations. The cell is made self-consistent, without spin, with a whole 1s electron or half of one taken from that O and from the cell, in the meta-GGA r²SCAN or LAK. With that density held, the empty levels are found at four special k-points. A line's energy is its level, plus the cost in total energy of the whole hole in the same functional, plus one constant for each method, which puts crystalline ZnO's highest peak at 537.6 eV, the median of seven published spectra, which span 1.1 eV. Lines are Gaussians, 1 eV wide at half height, and there are no vibrations or excitations of a second electron. Everything is for 528 to 548 eV. The edge is where the cross-section first reaches 0.25 Mb, the mean energy is weighted by it, and a peak is a maximum that stands out by 3% of the highest. An initial-state shift is the depth of r²SCAN's 1s level with no hole, less the mean in the perfect cell. For that, the levels of the half of the atoms that lie furthest from the defect are aligned with the perfect cell's. The O is the hydroxyl's, or at a vacancy the one within 4 Å whose level the vacancy changes most, up or down. It's compared with the O at the same site of the perfect film. A film's spectrum would be the mean over all its O. In, Ga and Zn count as bonded to O within 2.65, 2.35 and 2.5 Å, and to H within 2.45, 2.2 and 2.25, and H to O within 1.3. At three sites in r²SCAN with a whole hole, a 3×3×3 mesh in place of the four k-points changed the cross-section by 1% on average, and moved the edge and peaks by at most 0.1 eV, though a faint peak can come or go. No larger cell was tried, and no second code has repeated a spectrum. Six measured peaks of crystalline β-Ga₂O₃, In₂O₃ and Mg(OH)₂ were compared with our nearest ones. On the scale that we had fixed beforehand, from the highest peaks of ZnO and MgO, r²SCAN's with a whole hole were 1.0 eV off on average, or 30% of the peaks' spacing, which misses our bar of 15%. That matched different peaks of MgO, so after seeing the spectra we set the scale here on ZnO alone. On it the miss is 0.5 eV (15%) with a whole hole in either functional, which is no fresh test. Half a hole does as well on the oxides, but gives no separate first peak in the hydroxide. The heights weren't checked, and we found no measured spectrum of a film like these or of a defect."], "members": [{"r²SCAN, whole hole": 538.46, "r²SCAN, half a hole": 538.47, "LAK, whole hole": 538.44}, {"note": "Its form is shallow in r²SCAN, and may ionise in a larger cell.", "r²SCAN, whole hole": 538.0, "r²SCAN, half a hole": 538.02, "LAK, whole hole": 537.99}, {"member": "cell 1, site 167, O 88 (In3Ga)", "r²SCAN, whole hole": 538.29, "r²SCAN, half a hole": 538.4, "LAK, whole hole": 538.27}, {"member": "cell 1, site 87, O 154 (InGaZn)", "r²SCAN, whole hole": 538.72, "r²SCAN, half a hole": 539.01, "LAK, whole hole": 538.71}, {"r²SCAN, whole hole": 538.55, "r²SCAN, half a hole": 538.74, "LAK, whole hole": 538.56}, {"r²SCAN, whole hole": 538.67, "r²SCAN, half a hole": 538.97, "LAK, whole hole": 538.67}, {"r²SCAN, whole hole": 538.54, "r²SCAN, half a hole": 538.76, "LAK, whole hole": 538.48}, {"member": "cell 2, site 78, O 145 (In2Zn)", "r²SCAN, whole hole": 538.5, "r²SCAN, half a hole": 538.58, "LAK, whole hole": 538.47}, {"member": "cell 3, site 123, O 118 (In2Zn2)", "note": "Its form is shallow in r²SCAN, and may ionise in a larger cell. Its form leaves a lasting rearrangement of the film.", "r²SCAN, whole hole": 538.2, "r²SCAN, half a hole": 538.2, "LAK, whole hole": 538.14}, {"r²SCAN, whole hole": 538.19, "r²SCAN, half a hole": 538.2, "LAK, whole hole": 538.18}, {"r²SCAN, whole hole": 538.56, "r²SCAN, half a hole": 538.75, "LAK, whole hole": 538.53}, {"note": "Its form is shallow in r²SCAN, and may ionise in a larger cell.", "r²SCAN, whole hole": 538.97, "r²SCAN, half a hole": 539.03, "LAK, whole hole": 538.96}, {"member": "cell 4, site 132, O 92 (In3Zn)", "note": "Its form is shallow in r²SCAN, and may ionise in a larger cell.", "r²SCAN, whole hole": 538.3, "r²SCAN, half a hole": 538.33, "LAK, whole hole": 538.27}, {"member": "cell 4, site 166, O 74 (InZn3)", "note": "Its form is shallow in r²SCAN, and may ionise in a larger cell.", "r²SCAN, whole hole": 538.38, "r²SCAN, half a hole": 538.36, "LAK, whole hole": 538.33}, {"r²SCAN, whole hole": 538.43, "r²SCAN, half a hole": 538.49, "LAK, whole hole": 538.4}, {"r²SCAN, whole hole": 538.49, "r²SCAN, half a hole": 538.57, "LAK, whole hole": 538.47}, {"member": "cell 5, site 72, O 83 (In4)", "r²SCAN, whole hole": 538.43, "r²SCAN, half a hole": 538.42, "LAK, whole hole": 538.44}, {"r²SCAN, whole hole": 538.88, "r²SCAN, half a hole": 539.01, "LAK, whole hole": 538.87}, {"r²SCAN, whole hole": 538.58, "r²SCAN, half a hole": 538.88, "LAK, whole hole": 538.56}, {"member": "cell 6, site 136, O 79 (In2GaZn)", "r²SCAN, whole hole": 538.18, "r²SCAN, half a hole": 538.3, "LAK, whole hole": 538.15}, {"r²SCAN, whole hole": 538.36, "r²SCAN, half a hole": 538.39, "LAK, whole hole": 538.34}, {"r²SCAN, whole hole": 538.57, "r²SCAN, half a hole": 538.73, "LAK, whole hole": 538.55}, {"r²SCAN, whole hole": 538.97, "r²SCAN, half a hole": 539.15, "LAK, whole hole": 538.97}], "agreement": {"margin": 0.1, "all methods": {"on_each_member's_sign": {"agree": 23, "disagree": 0}, "on_each_pair's_order": {"agree": 180, "disagree": 0}}, "r²SCAN, half a hole against r²SCAN, whole hole": {"on_each_member's_sign": {"agree": 23, "disagree": 0}, "on_each_pair's_order": {"agree": 184, "disagree": 0, "too_close_to_tell": 69}, "mean_difference": 0.11, "mean_absolute_difference_as_percent_of_the_mean_size": 0.0, "mean_absolute_difference_in_changes_between_members_as_percent_of_their_mean_size": 41.5}, "LAK, whole hole against r²SCAN, whole hole": {"on_each_member's_sign": {"agree": 23, "disagree": 0}, "on_each_pair's_order": {"agree": 192, "disagree": 0, "too_close_to_tell": 61}, "mean_difference": -0.0204, "mean_absolute_difference_as_percent_of_the_mean_size": 0.0, "mean_absolute_difference_in_changes_between_members_as_percent_of_their_mean_size": 7.4}}}, {"quantity": "the change from the perfect film in the edge of the most changed O within 4 Å at charge 0, in eV", "methods_and_checks": ["Plane-wave PAW DFT in VASP 6.6.1, with the potentials In_d, Ga_d_GW, Zn, O and H, at 450 eV, in a periodic amorphous cell of about 72 metal atoms, made self-consistent at the one k-point (¼, ¼, ¼). Each run begins with a rough one in PBEsol, which in a charged cell gives a BRMIX warning, as it starts from neutral atoms. Every run is a single point at a structure that r²SCAN relaxed in our DFT code, in a cell that a learned potential had quenched. A defect's structure is a minimum from a search about one site. It needn't be the lowest there, nor its charge the stable one. The cell has one defect for about 100 O, and a uniform background cancels any charge. Its O are matched to the perfect film's by the least movement, which also names any vacant site, and a distance from the defect is from the nearest of that site and its H. The O K edge is the absorption of X-rays by one O's 1s electron, in the dipole approximation, as the mean of three polarisations. The cell is made self-consistent, without spin, with a whole 1s electron or half of one taken from that O and from the cell, in the meta-GGA r²SCAN or LAK. With that density held, the empty levels are found at four special k-points. A line's energy is its level, plus the cost in total energy of the whole hole in the same functional, plus one constant for each method, which puts crystalline ZnO's highest peak at 537.6 eV, the median of seven published spectra, which span 1.1 eV. Lines are Gaussians, 1 eV wide at half height, and there are no vibrations or excitations of a second electron. Everything is for 528 to 548 eV. The edge is where the cross-section first reaches 0.25 Mb, the mean energy is weighted by it, and a peak is a maximum that stands out by 3% of the highest. An initial-state shift is the depth of r²SCAN's 1s level with no hole, less the mean in the perfect cell. For that, the levels of the half of the atoms that lie furthest from the defect are aligned with the perfect cell's. The O is the hydroxyl's, or at a vacancy the one within 4 Å whose level the vacancy changes most, up or down. It's compared with the O at the same site of the perfect film. A film's spectrum would be the mean over all its O. In, Ga and Zn count as bonded to O within 2.65, 2.35 and 2.5 Å, and to H within 2.45, 2.2 and 2.25, and H to O within 1.3. At three sites in r²SCAN with a whole hole, a 3×3×3 mesh in place of the four k-points changed the cross-section by 1% on average, and moved the edge and peaks by at most 0.1 eV, though a faint peak can come or go. No larger cell was tried, and no second code has repeated a spectrum. Six measured peaks of crystalline β-Ga₂O₃, In₂O₃ and Mg(OH)₂ were compared with our nearest ones. On the scale that we had fixed beforehand, from the highest peaks of ZnO and MgO, r²SCAN's with a whole hole were 1.0 eV off on average, or 30% of the peaks' spacing, which misses our bar of 15%. That matched different peaks of MgO, so after seeing the spectra we set the scale here on ZnO alone. On it the miss is 0.5 eV (15%) with a whole hole in either functional, which is no fresh test. Half a hole does as well on the oxides, but gives no separate first peak in the hydroxide. The heights weren't checked, and we found no measured spectrum of a film like these or of a defect."], "members": [{"r²SCAN, whole hole": -0.29, "r²SCAN, half a hole": -0.32, "LAK, whole hole": -0.26}, {"note": "Its form is shallow in r²SCAN, and may ionise in a larger cell.", "r²SCAN, whole hole": -0.12, "r²SCAN, half a hole": -0.24, "LAK, whole hole": -0.12}, {"member": "cell 1, site 167, O 88 (In3Ga)", "r²SCAN, whole hole": -0.48, "r²SCAN, half a hole": -0.55, "LAK, whole hole": -0.52}, {"member": "cell 1, site 87, O 154 (InGaZn)", "r²SCAN, whole hole": -0.26, "r²SCAN, half a hole": -0.25, "LAK, whole hole": -0.24}, {"r²SCAN, whole hole": -0.21, "r²SCAN, half a hole": -0.2, "LAK, whole hole": -0.23}, {"r²SCAN, whole hole": -0.23, "r²SCAN, half a hole": -0.71, "LAK, whole hole": -0.2}, {"r²SCAN, half a hole": -0.68, "LAK, whole hole": -0.5}, {"member": "cell 2, site 78, O 145 (In2Zn)", "r²SCAN, whole hole": -0.93, "r²SCAN, half a hole": -1.08, "LAK, whole hole": -1.0}, {"member": "cell 3, site 123, O 118 (In2Zn2)", "note": "Its form is shallow in r²SCAN, and may ionise in a larger cell. Its form leaves a lasting rearrangement of the film.", "r²SCAN, whole hole": -0.32, "r²SCAN, half a hole": -0.8, "LAK, whole hole": -0.3}, {"r²SCAN, whole hole": -0.63, "r²SCAN, half a hole": -0.73, "LAK, whole hole": -0.65}, {"r²SCAN, whole hole": -0.25, "r²SCAN, half a hole": -0.28, "LAK, whole hole": -0.3}, {"note": "Its form is shallow in r²SCAN, and may ionise in a larger cell.", "r²SCAN, whole hole": -0.21, "r²SCAN, half a hole": -0.28, "LAK, whole hole": -0.22}, {"member": "cell 4, site 132, O 92 (In3Zn)", "note": "Its form is shallow in r²SCAN, and may ionise in a larger cell.", "r²SCAN, whole hole": -0.19, "r²SCAN, half a hole": -0.29, "LAK, whole hole": -0.24}, {"member": "cell 4, site 166, O 74 (InZn3)", "note": "Its form is shallow in r²SCAN, and may ionise in a larger cell.", "r²SCAN, whole hole": -0.15, "r²SCAN, half a hole": -0.31, "LAK, whole hole": -0.16}, {"r²SCAN, whole hole": 0.2, "r²SCAN, half a hole": 0.04, "LAK, whole hole": 0.17}, {"r²SCAN, whole hole": 0.18, "r²SCAN, half a hole": 0.11, "LAK, whole hole": 0.16}, {"member": "cell 5, site 72, O 83 (In4)", "r²SCAN, whole hole": -0.56, "r²SCAN, half a hole": -0.56, "LAK, whole hole": -0.63}, {"r²SCAN, whole hole": -0.25, "r²SCAN, half a hole": -0.41, "LAK, whole hole": -0.29}, {"r²SCAN, whole hole": -0.1, "r²SCAN, half a hole": -0.34, "LAK, whole hole": -0.11}, {"member": "cell 6, site 136, O 79 (In2GaZn)", "r²SCAN, whole hole": 0.07, "r²SCAN, half a hole": 0.04, "LAK, whole hole": 0.03}, {"r²SCAN, whole hole": -0.32, "r²SCAN, half a hole": -0.34, "LAK, whole hole": -0.34}, {"r²SCAN, whole hole": -0.31, "r²SCAN, half a hole": -0.36, "LAK, whole hole": -0.29}, {"r²SCAN, whole hole": -0.22, "r²SCAN, half a hole": -0.11, "LAK, whole hole": -0.24}]}, {"quantity": "the change from the perfect film in the mean energy of the most changed O within 4 Å at charge 0, in eV", "methods_and_checks": ["Plane-wave PAW DFT in VASP 6.6.1, with the potentials In_d, Ga_d_GW, Zn, O and H, at 450 eV, in a periodic amorphous cell of about 72 metal atoms, made self-consistent at the one k-point (¼, ¼, ¼). Each run begins with a rough one in PBEsol, which in a charged cell gives a BRMIX warning, as it starts from neutral atoms. Every run is a single point at a structure that r²SCAN relaxed in our DFT code, in a cell that a learned potential had quenched. A defect's structure is a minimum from a search about one site. It needn't be the lowest there, nor its charge the stable one. The cell has one defect for about 100 O, and a uniform background cancels any charge. Its O are matched to the perfect film's by the least movement, which also names any vacant site, and a distance from the defect is from the nearest of that site and its H. The O K edge is the absorption of X-rays by one O's 1s electron, in the dipole approximation, as the mean of three polarisations. The cell is made self-consistent, without spin, with a whole 1s electron or half of one taken from that O and from the cell, in the meta-GGA r²SCAN or LAK. With that density held, the empty levels are found at four special k-points. A line's energy is its level, plus the cost in total energy of the whole hole in the same functional, plus one constant for each method, which puts crystalline ZnO's highest peak at 537.6 eV, the median of seven published spectra, which span 1.1 eV. Lines are Gaussians, 1 eV wide at half height, and there are no vibrations or excitations of a second electron. Everything is for 528 to 548 eV. The edge is where the cross-section first reaches 0.25 Mb, the mean energy is weighted by it, and a peak is a maximum that stands out by 3% of the highest. An initial-state shift is the depth of r²SCAN's 1s level with no hole, less the mean in the perfect cell. For that, the levels of the half of the atoms that lie furthest from the defect are aligned with the perfect cell's. The O is the hydroxyl's, or at a vacancy the one within 4 Å whose level the vacancy changes most, up or down. It's compared with the O at the same site of the perfect film. A film's spectrum would be the mean over all its O. In, Ga and Zn count as bonded to O within 2.65, 2.35 and 2.5 Å, and to H within 2.45, 2.2 and 2.25, and H to O within 1.3. At three sites in r²SCAN with a whole hole, a 3×3×3 mesh in place of the four k-points changed the cross-section by 1% on average, and moved the edge and peaks by at most 0.1 eV, though a faint peak can come or go. No larger cell was tried, and no second code has repeated a spectrum. Six measured peaks of crystalline β-Ga₂O₃, In₂O₃ and Mg(OH)₂ were compared with our nearest ones. On the scale that we had fixed beforehand, from the highest peaks of ZnO and MgO, r²SCAN's with a whole hole were 1.0 eV off on average, or 30% of the peaks' spacing, which misses our bar of 15%. That matched different peaks of MgO, so after seeing the spectra we set the scale here on ZnO alone. On it the miss is 0.5 eV (15%) with a whole hole in either functional, which is no fresh test. Half a hole does as well on the oxides, but gives no separate first peak in the hydroxide. The heights weren't checked, and we found no measured spectrum of a film like these or of a defect."], "members": [{"r²SCAN, whole hole": -0.21, "r²SCAN, half a hole": -0.32, "LAK, whole hole": -0.19}, {"note": "Its form is shallow in r²SCAN, and may ionise in a larger cell.", "r²SCAN, whole hole": -0.11, "r²SCAN, half a hole": -0.21, "LAK, whole hole": -0.1}, {"member": "cell 1, site 167, O 88 (In3Ga)", "r²SCAN, whole hole": -0.19, "r²SCAN, half a hole": -0.35, "LAK, whole hole": -0.2}, {"member": "cell 1, site 87, O 154 (InGaZn)", "r²SCAN, whole hole": 0.2, "r²SCAN, half a hole": 0.17, "LAK, whole hole": 0.2}, {"r²SCAN, whole hole": -0.08, "r²SCAN, half a hole": -0.17, "LAK, whole hole": -0.08}, {"r²SCAN, whole hole": -0.03, "r²SCAN, half a hole": -0.15, "LAK, whole hole": -0.02}, {"r²SCAN, whole hole": 0.42, "r²SCAN, half a hole": 0.37, "LAK, whole hole": 0.4}, {"member": "cell 2, site 78, O 145 (In2Zn)", "r²SCAN, whole hole": 0.13, "r²SCAN, half a hole": 0.0, "LAK, whole hole": 0.11}, {"member": "cell 3, site 123, O 118 (In2Zn2)", "note": "Its form is shallow in r²SCAN, and may ionise in a larger cell. Its form leaves a lasting rearrangement of the film.", "r²SCAN, whole hole": -0.2, "r²SCAN, half a hole": -0.4, "LAK, whole hole": -0.16}, {"r²SCAN, whole hole": -0.16, "r²SCAN, half a hole": -0.25, "LAK, whole hole": -0.15}, {"r²SCAN, whole hole": 0.2, "r²SCAN, half a hole": 0.13, "LAK, whole hole": 0.18}, {"note": "Its form is shallow in r²SCAN, and may ionise in a larger cell.", "r²SCAN, whole hole": -0.01, "r²SCAN, half a hole": -0.16, "LAK, whole hole": -0.01}, {"member": "cell 4, site 132, O 92 (In3Zn)", "note": "Its form is shallow in r²SCAN, and may ionise in a larger cell.", "r²SCAN, whole hole": 0.15, "r²SCAN, half a hole": -0.01, "LAK, whole hole": 0.13}, {"member": "cell 4, site 166, O 74 (InZn3)", "note": "Its form is shallow in r²SCAN, and may ionise in a larger cell.", "r²SCAN, whole hole": -0.21, "r²SCAN, half a hole": -0.39, "LAK, whole hole": -0.2}, {"r²SCAN, whole hole": -0.06, "r²SCAN, half a hole": -0.08, "LAK, whole hole": -0.04}, {"r²SCAN, whole hole": -0.05, "r²SCAN, half a hole": -0.16, "LAK, whole hole": -0.05}, {"member": "cell 5, site 72, O 83 (In4)", "r²SCAN, whole hole": 0.02, "r²SCAN, half a hole": -0.15, "LAK, whole hole": 0.02}, {"r²SCAN, whole hole": -0.11, "r²SCAN, half a hole": -0.25, "LAK, whole hole": -0.11}, {"r²SCAN, whole hole": 0.2, "r²SCAN, half a hole": 0.16, "LAK, whole hole": 0.2}, {"member": "cell 6, site 136, O 79 (In2GaZn)", "r²SCAN, whole hole": -0.33, "r²SCAN, half a hole": -0.4, "LAK, whole hole": -0.34}, {"r²SCAN, whole hole": -0.12, "r²SCAN, half a hole": -0.26, "LAK, whole hole": -0.12}, {"r²SCAN, whole hole": 0.07, "r²SCAN, half a hole": -0.07, "LAK, whole hole": 0.07}, {"r²SCAN, whole hole": 0.17, "r²SCAN, half a hole": 0.12, "LAK, whole hole": 0.17}], "agreement": {"margin": 0.1, "all methods": {"on_each_member's_sign": {"agree": 13, "disagree": 0, "too_close_to_tell": 10}, "on_each_pair's_order": {"agree": 155, "disagree": 0, "too_close_to_tell": 98}}, "r²SCAN, half a hole against r²SCAN, whole hole": {"on_each_member's_sign": {"agree": 14, "disagree": 0, "too_close_to_tell": 9}, "on_each_pair's_order": {"agree": 157, "disagree": 0}, "mean_difference": -0.11, "mean_absolute_difference_as_percent_of_the_mean_size": 73.5, "mean_absolute_difference_in_changes_between_members_as_percent_of_their_mean_size": 28.9}, "LAK, whole hole against r²SCAN, whole hole": {"on_each_member's_sign": {"agree": 15, "disagree": 0, "too_close_to_tell": 8}, "on_each_pair's_order": {"agree": 170, "disagree": 0}, "mean_difference": 0.00087, "mean_absolute_difference_as_percent_of_the_mean_size": 6.4, "mean_absolute_difference_in_changes_between_members_as_percent_of_their_mean_size": 7.5}}}]}